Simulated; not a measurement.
{"property": "binding energies and charge levels of a defect pair", "host": "β-Si₃N₄", "formula": "Si3N4", "space_group": "P6_3/m", "defect": "Al on a site of Si next to an interstitial H", "symbol": "Al_Si–H_i", "method": "The defects' values and the gaps are calculated by DFT, and not measured. The main ones are the hybrid HSE06's, with PBE0's and r²SCAN's beside them where those were obtained. The program is the DFT code, a plane-wave PAW code, at 420 eV, with one mean-value k-point in each supercell. In every functional the cell is held at r²SCAN's lattice, and the host's sites and the distances between them are r²SCAN's. At each charge r²SCAN relaxed many starts in the small cell (sites, bonds made or broken, spins and random moves), and the best of those in the main cell. HSE06 then relaxed the best few at the charges that might be stable, with further starts where a carrier might settle on one atom. PBE0, whose gap is wider, relaxed HSE06's lowest states again. Charged cells have Kumagai and Oba's correction (Phys. Rev. B 89, 195205), by our own code, with the static permittivity. Band edges are the perfect crystal's in the same functional, a hybrid's from a coarse mesh plus r²SCAN's change to a fine one, and they aren't shifted to the measured gap. As a check of the size, r²SCAN's lowest structures were relaxed again in the large cell. There is no spin–orbit coupling, dispersion term or vibrational energy. Each run's spin is collinear and fixed. Open shells with no net spin were tried only on dangling bonds in a covalent crystal, or where some moments had turned over by themselves. Holes on separate anions were mostly tried only with parallel spins, so their net spin is undecided.", "known_error": "Against 60 measured levels of pairs, most of them in Si and none a deep one in an oxide, this method's HSE06 missed by 0.09 eV on average and by at most 0.42, so close levels or spins may be in the wrong order, and 14 of the 60 came out metastable or at or beyond a band's edge. Against 18 measured binding energies HSE06 missed by 0.21 eV on average and by at most 0.74, nearly always binding too strongly. Other functionals' values weren't checked against measurements. Levels in wide-gap oxides and nitrides are probably less sure, since they move with the share of exact exchange. The large cell moved about 95% of r²SCAN's levels and bindings by 0.09 eV or less, though it tends to move a layered host's further. Searching 61 defects again, with three times the random moves, found a lower state in HSE06 for 5 of them, by 0.2 to 0.5 eV, and at 7 of 183 stable charges.", "definitions": "The two parts are nearest neighbours of their kinds of site, and an interstitial lies beside its partner or on an atom beside it. A binding energy is the separate parts' energy less the pair's, so it's positive where they attract. At a fixed charge the parts share it in the cheapest way that their counted states allow, which may leave a hole (h⁺) or an electron (e⁻) to the crystal. At a given Fermi level each has its own stable charge, and electrons come and go at that level. A neutral defect is the lowest of its neutral state and its charged ones with their carriers given to the crystal, at the band's edge or self-trapped. Each charge has the lowest sites, shape and spin that were found for it, so a level may join states on unlike sites. Levels are thermodynamic. Stable charges, structures and unlabelled values are HSE06's. A level at or just beyond an edge is of a localised state, and may lie inside the real gap, above all where HSE06's is too narrow. Another functional's values are for the same charges, from its own valence band, and may lie outside its own gap. They're left out where no such state was obtained in it, or its lowest isn't counted. A state isn't counted if a carrier has over 30% of its weight spread on the far half of the atoms, so shallow, hydrogen-like levels are missing, and such a donor or acceptor shows as charged across the gap. Nor is one in which the host breaks down at an extreme charge, by joining its anions with more holes than the parts bring or by further atoms leaving their sites, though most that have a milder charge's shape do count, as do most pairs with v_O at +2. Such states weren't searched in full. A state's energy is its cell's less the perfect cell's, with its electrons exchanged at the valence band's top and no reservoir for its atoms. Its nearest atoms are in Å from its middle. An atom's moment is the spin in its share of the cell, which can be a neighbour's dangling bond's. A small v is a vacancy.", "notes_with_values_in_HSE06_unless_they_name_another_method": [], "band_gap_eV": {"HSE06": 5.78, "PBE0": 6.54, "r2SCAN": 4.99}, "binding_energies": {"at_fixed_charge": [{"reaction": "Al_Si(-1) + H_i(+1) → Al_Si–H_i(0)", "binding_eV": {"HSE06": 0.94, "PBE0": 0.94, "r2SCAN": 0.92, "r2SCAN_in_the_large_cell": 0.93}}, {"reaction": "Al_Si(-1) + H_i(-1) → Al_Si–H_i(-2)", "binding_eV": {"HSE06": -0.44, "PBE0": -0.44, "r2SCAN": -0.44, "r2SCAN_in_the_large_cell": -0.46}}], "by_fermi_level_in_HSE06": [{"fermi_level": "the valence band's top", "reaction": "Al_Si(0) + H_i(+1) + e⁻ → Al_Si–H_i(0)", "binding_eV": {"HSE06": 0.34}}, {"fermi_level": "mid-gap", "reaction": "Al_Si(-1) + H_i(+1) → Al_Si–H_i(0)", "binding_eV": {"HSE06": 0.94}}, {"fermi_level": "the conduction band's bottom", "reaction": "Al_Si(-1) + H_i(-1) → Al_Si–H_i(-2)", "binding_eV": {"HSE06": -0.44}}], "between_neutral_defects_in_HSE06": {"binding_eV": {"HSE06": 4.3}, "with_their_carriers_in_the_crystal": []}}, "stable_charges_in_HSE06": [0, -2], "charge_transition_levels": [{"transition": "(0/-2)", "above_valence_band_eV": {"HSE06": 4.02, "PBE0": 4.4, "r2SCAN": 3.36, "r2SCAN_in_the_large_cell": 3.38}, "below_conduction_band_in_HSE06_eV": 1.76}], "levels_of_metastable_charges_between": [{"transition": "(0/-1)", "above_valence_band_eV": {"HSE06": 4.87, "r2SCAN": 4.03}, "below_conduction_band_in_HSE06_eV": 0.91}, {"transition": "(-1/-2)", "above_valence_band_eV": {"HSE06": 3.17, "r2SCAN": 2.68}, "below_conduction_band_in_HSE06_eV": 2.61}], "parts_alone": {"Al_Si": {"stable_charges_in_HSE06": [0, -1], "charge_transition_levels": [{"transition": "(0/-1)", "above_valence_band_eV": {"HSE06": 0.59, "PBE0": 0.97, "r2SCAN": 0.18, "r2SCAN_in_the_large_cell": 0.17}, "below_conduction_band_in_HSE06_eV": 5.18}]}, "H_i": {"stable_charges_in_HSE06": [1, -1], "charge_transition_levels": [{"transition": "(+1/-1)", "above_valence_band_eV": {"HSE06": 3.33, "PBE0": 3.71, "r2SCAN": 2.68, "r2SCAN_in_the_large_cell": 2.68}, "below_conduction_band_in_HSE06_eV": 2.45}], "levels_of_metastable_charges_between": [{"transition": "(+1/0)", "above_valence_band_eV": {"HSE06": 3.96, "r2SCAN": 3.14}, "below_conduction_band_in_HSE06_eV": 1.82}, {"transition": "(0/-1)", "above_valence_band_eV": {"HSE06": 2.7, "r2SCAN": 2.21}, "below_conduction_band_in_HSE06_eV": 3.08}]}}, "states": [{"method": "HSE06", "charge": 1, "stable_for_fermi_levels_eV": null, "net_spin_μB": 1, "structure": "One H lies between the sites, with 1 N at 1.03 Å. One Al lies on a 4-fold site of Si, with 4 N at 1.81 to 1.88 Å. Those two atoms are 2.61 Å apart. Its largest moments, in μB, are 0.65 on N.", "energy_eV": {"HSE06": 83.066}, "of_which_Kumagai_Oba_correction_eV": 0.196}, {"method": "HSE06", "charge": 0, "stable_for_fermi_levels_eV": [0.0, 4.02], "net_spin_μB": 0, "structure": "One Al lies on a 4-fold site of Si, with 4 N at 1.80 to 1.93 Å and 1 H at 2.21 Å. One H lies between the sites, with 1 N at 1.05 Å. Those two atoms are 2.21 Å apart.", "energy_eV": {"HSE06": 82.546}, "of_which_Kumagai_Oba_correction_eV": 0, "nearest_atoms": ["Al -0.73 0.56 0.60", "H 0.73 -0.56 -0.60", "N 0.79 -0.61 0.45", "N 0.72 -0.55 -2.29", "N -0.67 1.51 2.14", "N -2.13 -0.58 0.58", "N -0.67 1.49 -0.97", "Si 2.40 0.15 0.59", "Si 0.52 -2.36 0.59"], "next_state_found": {"method": "HSE06", "higher_by_eV": {"HSE06": 0.25}, "net_spin_μB": 0, "structure": "One H lies between the sites, with 1 N at 1.03 Å. One Al lies on a 4-fold site of Si, with 4 N at 1.78 to 1.97 Å and 1 H at 2.17 Å. Those two atoms are 2.17 Å apart."}}, {"method": "HSE06", "charge": -1, "stable_for_fermi_levels_eV": null, "net_spin_μB": 1, "structure": "One H lies between the sites, with 5 N at 2.37 to 2.80 Å, 1 Al at 2.59 Å and 2 Si at 2.71 to 2.74 Å. One Al lies on a 4-fold site of Si, with 4 N at 1.83 to 1.84 Å. Those two atoms are 2.59 Å apart. Its largest moments, in μB, are 0.80 on H.", "energy_eV": {"HSE06": 87.411}, "of_which_Kumagai_Oba_correction_eV": 0.208}, {"method": "HSE06", "charge": -2, "stable_for_fermi_levels_eV": [4.02, 5.78], "net_spin_μB": 0, "structure": "One H lies between the sites, with 2 Si at 1.58 to 1.62 Å. One Al lies on a 4-fold site of Si, with 4 N at 1.82 to 1.84 Å. Those two atoms are 2.56 Å apart.", "energy_eV": {"HSE06": 90.581}, "of_which_Kumagai_Oba_correction_eV": 0.815, "nearest_atoms": ["H -0.45 -0.95 0.73", "Al 0.45 0.95 -0.73", "Si -1.26 -1.40 2.01", "Si -1.29 -1.41 -0.57", "N -1.25 0.29 -0.82", "N 0.27 2.77 -0.73", "N 1.34 0.48 -2.27", "N 1.34 0.51 0.82", "N 0.26 -2.24 -0.76", "N 0.26 -2.25 2.22", "N -2.29 -1.99 0.73", "N -1.14 0.34 2.27", "Si 1.08 -2.60 0.73"], "next_state_found": {"method": "HSE06", "higher_by_eV": {"HSE06": 0.11}, "net_spin_μB": 0, "structure": "One H lies between the sites, with 2 Si at 1.62 to 1.63 Å. One Al lies on a 4-fold site of Si, with 4 N at 1.84 to 1.86 Å and 1 H at 2.12 Å. Those two atoms are 2.12 Å apart."}}, {"method": "HSE06", "charge": -3, "stable_for_fermi_levels_eV": null, "net_spin_μB": 1, "structure": "One Al lies on a 4-fold site of Si, with 4 N at 1.82 to 1.85 Å. One H lies between the sites, with 1 Si at 1.55 Å. Those two atoms are 2.76 Å apart. Its largest moments, in μB, are 0.25 on Si and 0.23 on Si.", "energy_eV": {"HSE06": 97.249}, "of_which_Kumagai_Oba_correction_eV": 1.72}, {"method": "HSE06", "charge": -4, "stable_for_fermi_levels_eV": null, "net_spin_μB": 0, "structure": "One Al lies on a 4-fold site of Si, with 4 N at 1.82 to 1.84 Å. One H lies between the sites, with 1 Si at 1.54 Å. Those two atoms are 2.78 Å apart. Of the host's other atoms, these have drawn together: Si–Si from 3.05 to 2.54 Å, Si–Si from 2.91 to 2.39 Å and Si–Si from 3.05 to 2.53 Å.", "energy_eV": {"HSE06": 103.275}, "of_which_Kumagai_Oba_correction_eV": 3.083}], "search": {"charges_tried": [-4, -3, -2, -1, 0, 1, 2], "r2SCAN_relaxations_in_the_small_cell": 393, "r2SCAN_relaxations_in_the_main_cell": 42, "HSE06_relaxations": 19}, "host_crystal": {"lattice": "relaxed in r²SCAN", "primitive_cell_Å": ["0.0000 0.0000 -2.9056", "3.8027 -6.5865 0.0000", "-7.6055 0.0000 0.0000"], "atoms_Å": ["Si -4.0126 -3.9121 -2.1792", "Si 0.2099 -2.6744 -0.7264", "Si 1.3817 -5.4311 -0.7264", "Si -5.1844 -1.1554 -2.1792", "Si -2.2112 -1.5190 -2.1792", "Si -1.5916 -5.0676 -0.7264", "N -3.8027 -2.1955 -2.1792", "N 0.0000 -4.3910 -0.7264", "N -2.4278 -4.6168 -2.1792", "N -1.3750 -1.9697 -0.7264", "N -4.8211 -4.4109 -0.7264", "N 1.0184 -2.1756 -2.1792", "N 1.4094 -6.3806 -2.1792", "N -5.2121 -0.2059 -0.7264"], "static_permittivity_in_r2SCAN_xx_yy_zz": [7.7, 7.7, 7.7], "supercells": {"small": {"atoms": 84, "nearest_image_Å": 9.6}, "main": {"atoms": 168, "nearest_image_Å": 13.2, "matrix": [[0, 2, 1], [0, 1, -1], [-4, -1, 0]], "k_point": [0.105, -0.188, -0.292]}, "large": {"atoms": 336, "nearest_image_Å": 16.3}}}, "run_times": ["search of many r²SCAN relaxations, four at a time, in the small cell, 11 runs (84 to 85 atoms): 543 to 1,148 s each on 16 vCPUs (AMD EPYC).", "r²SCAN relaxation, in the main cell, 43 runs: 36 to 176 s each on 8 vCPUs (AMD EPYC, Intel Xeon).", "HSE06 band edges, in the primitive cell (14 atoms): 13 s on 32 vCPUs (AMD EPYC).", "r²SCAN band edges, in the primitive cell, 2 runs (14 atoms): 4 to 16 s each on 32 vCPUs (AMD EPYC).", "HSE06 relaxation, in the main cell, 20 runs: 5 to 16 s each on one H100.", "r²SCAN relaxation, in the large cell: 35 s on 32 vCPUs (AMD EPYC).", "r²SCAN relaxation, in the large cell, 2 runs: 5 s each on one H100.", "PBE0 relaxation, in the main cell, 3 runs: 5 s each on one H100.", "PBE0 band edges, in the primitive cell (14 atoms): 11 s on 32 vCPUs (AMD EPYC)."]}